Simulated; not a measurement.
{"formula": "(NH4)2CuCl4·2H2O", "space_group": "P4_2/mnm", "property": "relaxed structure and formation energy", "method": {"name": "r²SCAN+rVV10", "program": "dft", "known_error": "On molecular and organic crystals with hydrogen in our tests, none with a Hubbard U, it put 14 formation energies 0.1 eV per atom below their measured enthalpies, and made volumes 5% too small, on average. Its competing phases and elements may have used any of our builds. Put on one zero, their energies agreed within 0.13 meV per atom in nine of ten, but about one magnetic run in fifty ended in another state."}, "notes": ["A learned potential took the relaxation's first steps, and DFT finished it. No distortion of lower symmetry was looked for, except any that an order of spins or orbitals brings, so the crystal may be unstable against one.", "The hull is built from a list of measured and predicted phases of these elements, in the same method. Most of those were relaxed by a learned potential and then loosely by DFT, which in a few left the potential's cell as it was.", "In our tests the cohesive energies of 22 transition metals missed by 0.4 eV per atom on average, and a compound carries its elements' errors in proportion.", "The formation energy leaves out zero-point energy, which matters with so much hydrogen, and in our tests those of compounds rich in N–H bonds lay 0.06 to 0.19 eV per atom below their measured enthalpies.", "The cohesive energy is relative to free atoms, and not to free molecules.", "A label such as H1 counts that element's sites, in the structure's order.", "r²SCAN binds monovalent Cu in oxides too weakly against divalent Cu and the metal, by about 0.1 eV for each Cu atom in our test against measurement. So it makes Cu₂O unstable against CuO and Cu, though the real one is stable. r²SCAN binds monovalent Cu in halides too weakly against divalent Cu and the metal, by 0.3 to 0.5 eV for each Cu atom in our tests against measurement. So it makes the real CuCl, CuBr and CuI unstable, and halides with less Cu too stable.", "Without a U, the gap in r²SCAN+rVV10 of a compound with moments on an open d shell can be several times too narrow.", "r²SCAN+rVV10 can choose the wrong magnetic order, or give one to a crystal that really has none."], "structure": {"cell": {"a": 7.432, "c": 7.836}, "sites": [["N", "4d", 0, 0.5, 0.25], ["H", "8j", 0.0762, 0.0762, 0.3204], ["H", "16k", 0.075, 0.4154, 0.1746], ["Cu", "2a", 0, 0, 0], ["O", "4e", 0, 0, 0.2469], ["Cl", "4f", 0.218, 0.218, 0], ["Cl", "4g", 0.2775, 0.7225, 0]], "relaxed_in": "r²SCAN+rVV10", "before_relaxation": {"source": "a calculated one from the Materials Project", "space_group": "P4_2/mnm", "cell": {"a": 7.639, "c": 7.959}, "sites": [["N", "4d", 0, 0.5, 0.25], ["H", "8j", 0.075, 0.075, 0.3237], ["H", "16k", 0.0703, 0.4142, 0.1754], ["Cu", "2a", 0, 0, 0], ["O", "4e", 0, 0, 0.2502], ["Cl", "4f", 0.2112, 0.2112, 0], ["Cl", "4g", 0.2834, 0.7166, 0]]}}, "values": {"formation_energy_eV_per_atom": -0.824, "energy_above_hull_meV_per_atom": 6, "cohesive_energy_eV_per_atom": 3.33, "band_gap_eV": 1.37, "gap_is_direct": true, "least_direct_gap_eV": 1.37, "density_g_per_cm3": 2.13, "volume_Å3_per_atom": 10.3, "magnetic_order": "ferromagnetic", "kind_of_order_is_decided_in_this_method": true, "net_moment_μB_per_formula_unit": 1.0, "dimensions_of_bonding": 0, "is_polar": false, "nearest_neighbours_Å": {"H–O": 0.99, "N–H": 1.03, "Cu–O": 1.93, "H–Cl": 2.08}, "neighbours": {"N": "4 H at 1.03 Å", "H1": "1 O at 0.99 Å, facing 1 Cl at 2.08 Å (O–H···Cl 173°)", "H2": "1 N at 1.03 Å, facing 1 Cl at 2.27 Å (N–H···Cl 175°)", "Cu": "2 O at 1.93 Å (180° apart) and 4 Cl (2 at 2.29 and 2 at 2.92 Å) [CuO₂Cl₄ octahedron, uneven bonds]", "O": "2 H at 0.99 Å (109° apart) and 1 Cu at 1.93 Å", "Cl1": "4 H at 2.27 Å (bonded to other atoms) and 1 Cu at 2.29 Å", "Cl2": "2 H at 2.08 Å (bonded to other atoms) and 1 Cu at 2.92 Å"}, "lowest_mixture_of_other_formulas": [{"formula": "NH4Cl", "space_group": "P-43m", "share_of_atoms": 0.571, "formation_energy_eV_per_atom": -0.706, "structure_is_from": "the Materials Project"}, {"formula": "CuCl2·2H2O", "space_group": "Pmna", "share_of_atoms": 0.429, "formation_energy_eV_per_atom": -0.98, "structure_is_from": "the Materials Project"}], "energy_above_that_mixture_meV_per_atom": 0}, "measured": ["Measured: density 1.993 g/cm³ (298 K).", "Measured: density 1.993 g/cm³ (tetragonal)."], "notes_on_the_results": {"notes": ["The strongest bonds, judged by their lengths, form separate CuO₂H₄Cl₄ and NH₄ groups, and the shortest contact between those is H–Cl at 2.08 Å. That joins two of one kind of part, and not parts of different kinds. Between atoms other than H it is O–Cl at 3.07 Å.", "The formation energy is relative to N₂ molecules, H₂ molecules, fcc Cu, O₂ molecules and Cl₂ molecules.", "The crystal lies 6 meV per atom above another structure of this formula, one from the Materials Project in space group Pm. That structure has a formation energy of −0.830 eV per atom and 10.4 Å³ per atom, and is listed with 42 atoms in its primitive cell. On its own mesh of k-points, that structure's gap is 1.5 eV in r²SCAN+rVV10 (a full calculation may find another magnetic order, and a gap that differs by about 1 eV).", "The band gap is direct, at Γ. Both edges of the gap belong to the minority spin. The conduction bands are as low at a point near k = (0, 0, 0.25), to within 0.01 eV. Here k is in the reciprocal axes of the conventional cell."]}, "run_times": {"relaxation_and_ground_state": ["The learned potential PET-MAD, first guess at the structure, which DFT may not use (42 atoms): 16 s on 4 vCPUs (AMD EPYC).", "r²SCAN+rVV10 single point, 6 runs (spin-polarised): from 6 s (42 atoms, 3×3×3 k-mesh, light settings) to 16 s (84 atoms, 8 k-points, light settings) on 16 vCPUs (AMD EPYC), summing to 59 s.", "r²SCAN+rVV10 single point, 2 runs (42 atoms, light settings): 9 s (3×3×3 k-mesh) and 16 s (16 k-points, spin-polarised) on 4 vCPUs (AMD EPYC).", "r²SCAN+rVV10 relaxation, 5 runs (spin-polarised): from 17 s (42 atoms, 5×5×5 k-mesh, 2 steps) to 66 s (84 atoms, 64 k-points, 2 steps) on 16 vCPUs (AMD EPYC), summing to 2.6 min.", "r²SCAN+rVV10 single point with band energies, 2 runs (42 atoms, 128 k-points, spin-polarised): 20 s (bands at 9 k-points) and 23 s (bands at 24 k-points) on 16 vCPUs (AMD EPYC).", "Together these used 72 vCPU-minutes."]}}